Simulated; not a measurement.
{"molecule": "Y(MeCp)", "what": "The cross section and rate for the ionisation of (methylcyclopentadienyl)yttrium by electrons, with its polarisability, in the gas", "formula": "C6H7Y", "ligands": {"MeCp": "methylcyclopentadienyl"}, "about": "Each species is calculated as one molecule in vacuum, in its lowest form found. Molecules are chosen to fill series, and some have never been made.", "series": ["The ions of M(MeCp), in the gas", "The ions of YX, in the gas", "The ions of Y(MeCp)ₙ, in the gas"], "method": {"structure": "The lowest form found of the neutral, a singlet, from starts that the learned potential OrbMol-v2 proposed. It was relaxed in ωB97X-D3(BJ), in PySCF.", "cross_section": "The binary-encounter-Bethe (BEB) model of Kim and Rudd (Phys. Rev. A 50, 3954), a formula with no fitted constant, on the binding and kinetic energies of Hartree–Fock orbitals from PySCF 2.15.1. Those are in def2-TZVP. The level with the largest share (99%) of the orbital that ωB97X-D3(BJ)'s ion lacks is moved to ωB97M-V's vertical ionisation energy, as is any that lies above that, and the others keep Hartree–Fock's energies, which are often too deep. The rates depend strongly on those levels, so they're rougher than the peak. It's the total over all the ions that a collision gives, but leaves out excitation followed by autoionisation. Orbitals of like energies are listed together. Atoms beyond Ne have that basis uncontracted, and SBKJC core potentials, after Huo and Kim (Chem. Phys. Lett. 319, 576). Ionisation from those cores is left out.", "on_G₀W₀'s_levels": "The same sum, on ωB97X-D3(BJ)'s orbitals in that basis, with their binding energies from PySCF's G₀W₀ (density-fitted, by analytic continuation), and with no level moved. Each estimates a band of the photoelectron spectrum, without spin–orbit coupling, though beyond about 20 eV a real band often breaks up into satellites. Levels that DFT puts deeper than 40 eV only keep DFT's energies, and are marked so. A level's make-up is Löwdin's, in the free atoms' orbitals.", "dipole_and_polarisability": "ωB97M-V without its VV10 term, in PySCF, with all electrons in x2c-TZVPPall and diffuse functions. The polarisability is the electronic part alone, from the dipole in small static fields."}, "checks_against_measurements": ["On 1 measured peak cross section of a transition metal's compound, BEB on Hartree–Fock's levels is off by 0.30 Å² (2.0%), but that is too few to judge. BEB on G₀W₀'s levels is off by 9.7%.", "The rates, and the cross sections away from the peak, aren't checked.", "On 23 measured first photoelectron bands of transition metals' compounds (mostly closed shells), G₀W₀ is off by a mean of 0.25 eV (2.6%) and at most 0.7 eV, which passes the limit of 5% that was set beforehand. Their deeper levels aren't checked.", "On 16 measured polarisabilities (of hydrides, halides, three metallocenes and OsO4), ωB97M-V is off by a mean of 0.31 Å³ (3.6%), which passes the limit of 6% that was set beforehand, as do its trends. It had no case like this one, so this counts as unchecked."], "doubts": ["Some of these results are doubtful; see the notes after them."], "vertical_ionisation_energy_eV": {"ωB97M-V": 5.53, "PBE0-D3(BJ)": 5.29, "r²SCAN-D4": 5.07, "B2GP-PLYP-D3(BJ)": 5.45, "CCSD(T)": 5.66}, "Hartree–Fock_orbitals_[binding_eV,kinetic_eV,electrons]": [[5.0, 8.7, 2, "moved to the ionisation energy"], [9.2, 29.5, 2], [9.5, 28.3, 2], [14.0, 35.3, 2], [14.4, 26.5, 2], [14.5, 38.8, 2], [15.2, 35.0, 4], [16.1, 28.7, 2], [16.2, 24.6, 2], [18.9, 30.8, 2], [20.1, 33.1, 2], [20.7, 35.1, 2], [24.9, 39.2, 2], [26.6, 41.1, 2], [28.1, 38.2, 2], [32.1, 39.6, 2], [36.5, 36.2, 6], [61.8, 24.6, 2], [306.0, 435.9, 12]], "BEB_cross_section_Å²": {"8 eV": 2.7, "10 eV": 4.51, "12 eV": 6.28, "15 eV": 8.29, "20 eV": 11.7, "30 eV": 16.1, "50 eV": 19.1, "70 eV": 19.2, "100 eV": 18.1, "200 eV": 13.8, "500 eV": 7.93, "1000 eV": 4.77}, "its_peak": {"eV": 61, "Å²": 19.3}, "BEB_rate_coefficient_for_Maxwellian_electrons_m³_per_s": {"kT = 2 eV": {"value": 5.8e-15, "with_the_methods'_highest_and_lowest_ionisation_energies": [5.2e-15, 8.3e-15]}, "kT = 3 eV": {"value": 2e-14, "with_the_methods'_highest_and_lowest_ionisation_energies": [1.9e-14, 2.6e-14]}, "kT = 5 eV": {"value": 6.5e-14, "with_the_methods'_highest_and_lowest_ionisation_energies": [6.2e-14, 7.8e-14]}, "kT = 10 eV": {"value": 2e-13, "with_the_methods'_highest_and_lowest_ionisation_energies": [2e-13, 2.2e-13]}}, "on_G₀W₀'s_levels": {"G₀W₀_levels_[binding_eV,kinetic_eV,electrons,make-up]": [[5.4, 10.7, 2, "83% Y 5s"], [8.9, 31.3, 2, "83% C 2p"], [9.1, 30.0, 2, "88% C 2p"], [12.7, 36.1, 2, "72% C 2p, 26% H 1s"], [13.0, 39.4, 2, "87% C 2p"], [13.1, 27.4, 2, "78% C 2p"], [13.7, 35.8, 4, "72% C 2p, 24% H 1s"], [14.7, 25.1, 2, "75% C 2p"], [14.8, 29.2, 2, "62% C 2p, 32% H 1s"], [16.9, 32.7, 2, "62% C 2p, 21% H 1s"], [17.8, 32.6, 2, "53% C 2p, 25% H 1s"], [18.2, 35.7, 2, "52% C 2p, 23% C 2s"], [21.5, 40.2, 2, "46% C 2s, 29% C 2p"], [22.5, 41.8, 2, "54% C 2s, 30% C 2p"], [24.0, 38.8, 2, "56% C 2s, 23% C 2p"], [27.0, 39.9, 2, "62% C 2s, 21% C 2p"], [33.1, 36.2, 6, "97% Y 4p"], [54.7, 24.7, 2, "98% Y 4s", "DFT's"], [279.9, 435.4, 12, "99% C 1s", "DFT's"]], "BEB_cross_section_Å²": {"8 eV": 2.63, "10 eV": 4.5, "12 eV": 6.26, "15 eV": 8.75, "20 eV": 12.9, "30 eV": 18.0, "50 eV": 21.4, "70 eV": 21.5, "100 eV": 20.2, "200 eV": 15.4, "500 eV": 8.78, "1000 eV": 5.27}, "its_peak": {"eV": 60, "Å²": 21.7}, "BEB_rate_coefficient_for_Maxwellian_electrons_m³_per_s": {"kT = 2 eV": 5.8e-15, "kT = 3 eV": 2.1e-14, "kT = 5 eV": 6.9e-14, "kT = 10 eV": 2.2e-13}, "agreement": "Its first level, at 5.45 eV, is 1% below ωB97M-V's vertical ionisation energy. Its peak is 12% above that on Hartree–Fock's levels, and its rate at kT = 3 eV is 2% above theirs."}, "in_ωB97M-V": {"dipole_moment_D": 1.29, "mean_polarisability_Å³": 28.7}, "atoms_in_ωB97X-D3(BJ)_Å": "Y 0.000 0.000 0.000; C 1.935 1.010 1.407; C 2.313 1.212 0.055; C 3.496 0.596 -0.641; C 1.393 2.133 -0.506; C 0.465 2.511 0.499; C 0.800 1.816 1.682; H 2.445 0.356 2.116; H 3.311 0.479 -1.720; H 3.736 -0.395 -0.226; H 4.388 1.233 -0.522; H 1.409 2.498 -1.534; H -0.365 3.208 0.376; H 0.275 1.881 2.636", "notes_on_the_results": {"doubts": ["The methods disagree on the spin of Y(MeCp): the triplet is lower in r²SCAN-D4, by up to 0.20 eV. The relaxed Y(MeCp) is taken as the singlet in every method."]}, "run_times": ["ωB97X-D3(BJ) relaxations of a neutral species, with its vibrations, and its single points in four functionals and with spin–orbit coupling, and its ions at that structure, its Hartree–Fock orbitals and its dipole in small fields, in PySCF (14 atoms): 808 s on 8 vCPUs (AMD EPYC).", "ωB97X-D3(BJ) single points of a neutral and its cation, with the neutral's Hartree–Fock orbitals and G0W0 levels, in PySCF (14 atoms): 80 s on 8 vCPUs (AMD EPYC)."]}